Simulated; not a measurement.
{"formula": "Zr2RhIrGe2", "space_group": "Pmc2_1", "property": "optical response and colour of a metal", "method": {"name": "r²SCAN", "program": "dft", "known_error": "In our tests on 21 metals, its reflectance near 633 nm missed the measured one by 4 percentage points in the median, but by 19 to 28 in copper, TiN and AuAl₂, and in an earlier test by 38 in VN."}, "notes": ["The spectrum is that of independent particles, without local fields or spin–orbit coupling. The free electrons' damping isn't calculated, but taken as 0.1 eV. The transitions between bands are smeared by 0.1 eV, and their lifetimes, which would smooth peaks and dips, are left out.", "A reflectance is a flat surface's at normal incidence, and the colour is that of its mirror reflection in daylight. They and ε are means over polarisations. The film is free-standing and has that mean ε, and the sunlight is AM1.5G. The sphere is far smaller than the wavelength, and a value for a range is a mean over photon energy.", "The lowest plasmon is taken as the first energy at which ε₁ rises through zero with an ε₂ under 2, or under 5 if that zero is sharp. The strongest peak of energy loss can lie far higher. Over 8 eV ε₁ often grazes zero, so the plasmon can be many eV wide, and another zero could have counted. Its energy hasn't been tested against measurement."], "values": {"unscreened_plasma_energy_of_free_electrons_eV": 2.94, "least_unscreened_plasma_energy_over_polarisations_eV": 2.55, "polarisation_of_plasmon_and_onset": "along b", "lowest_plasmon_eV": 19.79, "interband_onset_eV": null, "reflectance_percent": {"450 nm": 48, "550 nm": 48, "633 nm": 52, "650 nm": 53}, "permittivity_at_633_nm": {"ε1": 5.9, "ε2": 21}, "interband_ε2": {"0.5 eV": 22, "0.75 eV": 15, "1 eV": 20, "1.25 eV": 30, "1.5 eV": 25, "2 eV": 21, "3 eV": 16, "5 eV": 11}, "colour_CIELAB": {"L*": 75, "a*": 3, "b*": 2, "C*": 3}, "sunlight_absorbed_by_an_opaque_piece_percent": 49, "daylight_through_a_10_nm_film_percent": 24, "width_of_hyperbolic_range_eV": 0.0, "absorption_of_a_small_sphere_in_water_um2_per_um3": {"400 to 700 nm": 12, "700 to 1350 nm": 3.7}, "mean_interband_ε2_from_800_to_2500_nm": 22}, "structure": {"cell": {"a": 4.022, "b": 7.549, "c": 6.617}, "sites": [["Zr", "2a", 0, 0.0594, 0], ["Zr", "2b", 0.5, 0.4396, 0.0406], ["Rh", "2a", 0, 0.3159, 0.373], ["Ir", "2b", 0.5, 0.1841, 0.6676], ["Ge", "2a", 0, 0.3663, 0.7526], ["Ge", "2b", 0.5, 0.1351, 0.2891]], "relaxed_in": "r²SCAN", "starting_structure": "a guess, made by putting other elements into another crystal's structure, and relaxing or resizing it with learned potentials"}, "ground_state": {"method": "r²SCAN", "program": "dft", "energy_above_hull_meV_per_atom": 0, "magnetic_order": "none"}, "notes_on_the_results": {"notes": ["The free electrons' plasma energy is 2.94 eV (2.9 along a, 3.3 along b and 2.6 along c). The plasmon is given for light polarised along b, where the crystal conducts best. That polarisation's ε₁ first rises through zero at 0.76 eV, but with an ε₂ of 15 that is too damped to count as a plasmon. The lowest zero that is sharp, or has little loss, is the plasmon at 19.79 eV.", "Up to 8 eV, the mean ε₂ of the transitions between bands has a local peak of 30 at 1.2 eV. For light polarised along b, the ε₂ of the transitions between bands is already over 1 at 0.3 eV, the lowest energy that is looked at, so no onset is given. A clear window, in which it stays under 1 just above the plasmon, is looked for only where the plasmon lies under 5 eV.", "At 633 nm, depending on the polarisation, it reflects 52% along a, 50% along b and 54% along c, a contrast of 3 points by the unrounded values.", "The absorption of a small sphere of it in water has no strong, clear peak between 0.5 and 5 eV, but rises to 43 μm² per μm³ by 5 eV. The sphere's plasmon needs ε₁ near −3.5 and a small ε₂.", "From 4.74 eV to 6.26 eV, ε₁ is negative for one polarisation and positive for another, and that is the widest of several such stretches. But to count as hyperbolic it has to be larger in size than ε₂ in both, and no such range is 0.05 eV wide. Within that stretch it comes nearest at 5.08 eV, where ε is 2.8 + 12i along a, −1.2 + 10i along b and 0.07 + 10i along c."]}, "run_times": {"this_property": ["r²SCAN single point with independent-particle optics (12 atoms, 320 k-points, 160-point k-mesh for the optics, 188 bands, k·p interpolation between the k-points): 3.5 min on 4 vCPUs (AMD EPYC)."]}}